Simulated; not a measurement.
{"formula": "Sr2Cu2ZnO2Se2", "space_group": "I4/mmm", "property": "Seebeck coefficient against doping and temperature", "of": {"carriers": "holes"}, "method": {"name": "Boltzmann equation at a constant relaxation time, on r²SCAN's bands with spin–orbit coupling", "program": "The DFT code and BoltzTraP2 26.3.1", "known_error": "In our only tests with gaps over 1 eV in r²SCAN, on three oxides and TiCoSb, whose gaps reach 2.2 eV, it fell short of all 14 measured coefficients, typically by a third. Our checks add no k-points between the lines that a note describes, so a value can occasionally be off by several times what they show, above all where many bands cross near an edge, as in a supercell."}, "notes": ["Each mass is that of one parabolic band with as many holes and the same conductivity or Seebeck coefficient.", "While one sign of carrier conducts, the coefficient depends on how the relaxation time changes with energy, and not on its length. The second set of values has scattering in proportion to the density of states, which in doped crystals missed measurements by more, nearly always falling short, and sometimes had the wrong sign.", "Doping only moves the Fermi level in the static crystal's bands, which is crude at 10²¹ per cm³. Phonon drag and polarons are left out, and whether the crystal can be so doped or so heated isn't calculated.", "The remaining notes are on the crystal's structure and ground state.", "r²SCAN binds monovalent Cu in oxides too weakly against divalent Cu and the metal, by about 0.1 eV for each Cu atom in our test against measurement. So it makes Cu₂O unstable against CuO and Cu, though the real one is stable.", "r²SCAN puts Cu's and Ag's filled d levels too high, so such a compound's gap is typically 0.6 to 1.1 eV too narrow, and can close."], "caution": "Some of these results are doubtful; see the notes after them.", "values": {"net_doping_per_cm3": [1e+18, 1e+19, 1e+20, 1e+21], "seebeck_coefficient_microvolt_per_K": {"300 K": [576, 380, 202, 79], "600 K": [694, 496, 303, 132], "900 K": [708, 550, 353, 166]}, "seebeck_coefficient_with_scattering_by_density_of_states_microvolt_per_K": {"300 K": [490, 295, 129, 52], "600 K": [616, 420, 232, 93], "900 K": [-93, 471, 293, 124]}, "seebeck_coefficient_by_axis_microvolt_per_K": {"a": {"300 K": [577, 381, 202, 79], "600 K": [694, 496, 303, 131], "900 K": [722, 549, 352, 165]}, "c": {"300 K": [523, 330, 184, 131], "600 K": [740, 544, 359, 194], "900 K": [81, 608, 424, 232]}}, "conductivity_over_relaxation_time_1e18_per_ohm_m_s": {"300 K": [0.024, 0.23, 2.2, 19], "600 K": [0.02, 0.2, 2.0, 19], "900 K": [0.019, 0.19, 1.9, 18]}, "conductivity_over_relaxation_time_by_axis_1e18_per_ohm_m_s": {"a": {"300 K": [0.035, 0.35, 3.2, 29], "600 K": [0.03, 0.3, 3.0, 28], "900 K": [0.028, 0.28, 2.8, 26]}, "c": {"300 K": [0.00068, 0.0064, 0.047, 0.53], "600 K": [0.00056, 0.0056, 0.056, 0.71], "900 K": [0.0012, 0.007, 0.071, 0.83]}}, "undoped_seebeck_coefficient_microvolt_per_K": {"600 K": -683, "900 K": -454}, "undoped_seebeck_coefficient_with_scattering_by_density_of_states_microvolt_per_K": {"600 K": -913, "900 K": -602}, "undoped_seebeck_coefficient_by_axis_microvolt_per_K": {"a": {"600 K": -544, "900 K": -354}, "c": {"600 K": -968, "900 K": -659}}, "undoped_conductivity_over_relaxation_time_1e18_per_ohm_m_s": {"600 K": 0.00014, "900 K": 0.0088}, "undoped_conductivity_over_relaxation_time_by_axis_1e18_per_ohm_m_s": {"a": {"600 K": 0.00014, "900 K": 0.0089}, "c": {"600 K": 0.00013, "900 K": 0.0087}}, "undoped_carriers_of_each_sign_per_cm3": {"600 K": 860000000000000.0, "900 K": 6e+16}, "fermi_level_below_the_valence_band_top_eV": {"300 K": [-0.1, -0.04, 0.03, 0.15], "600 K": [-0.28, -0.16, -0.03, 0.14], "900 K": [-0.47, -0.29, -0.11, 0.11]}, "conductivity_mass_in_electron_masses": {"300 K": [1.2, 1.2, 1.3, 1.5], "600 K": [1.4, 1.4, 1.4, 1.5], "900 K": [1.5, 1.5, 1.5, 1.6]}, "seebeck_mass_in_electron_masses": {"300 K": [1.9, 1.9, 2.1, 2.7], "600 K": [2.4, 2.4, 2.4, 2.5], "900 K": [2.4, 2.4, 2.4, 2.4]}, "highest_power_factor_over_relaxation_time_1e10_W_per_m_K2_s": {"300 K": 13, "600 K": 33, "900 K": 49}, "doping_at_that_power_factor_per_cm3": {"300 K": 7e+20, "600 K": 8e+20, "900 K": 1e+21}, "seebeck_coefficient_at_that_power_factor_microvolt_per_K": {"300 K": 97, "600 K": 145, "900 K": 166}, "with_a_coefficient_of_at_least_100_microvolt_per_K": {"highest_power_factor_over_relaxation_time_1e10_W_per_m_K2_s": {"300 K": 12}, "doping_at_that_power_factor_per_cm3": {"300 K": 6e+20}, "seebeck_coefficient_at_that_power_factor_microvolt_per_K": {"300 K": 101}}, "gap_of_these_bands_eV": 1.1}, "structure": {"cell": {"a": 4.051, "c": 18.444}, "sites": [["Sr", "4e", 0, 0, 0.4121], ["Cu", "4d", 0, 0.5, 0.25], ["Zn", "2a", 0, 0, 0], ["O", "4c", 0, 0.5, 0], ["Se", "4e", 0, 0, 0.1699]], "relaxed_in": "r²SCAN", "starting_structure": "a calculated one from the Alexandria database"}, "ground_state": {"method": "r²SCAN", "program": "dft", "energy_above_hull_meV_per_atom": 20, "magnetic_order": "none"}, "notes_on_the_results": {"notes": ["The undoped crystal's own electrons and holes change the coefficient by 10 μV/K or more up to 10¹⁸ per cm³ at 900 K, and the second set's often at heavier doping and lower temperature too. Those values hang on the gap, and on giving electrons and holes the same relaxation time. r²SCAN usually makes a gap too narrow. HSE06 gives these bands a gap of 1.86 eV.", "The bands have a gap of 1.10 eV, against a gap of 1.15 eV without spin–orbit coupling.", "Within 0.3 eV of their top, the valence bands have maxima at Γ (one valley), at Γ (one valley, 0.08 eV lower) and at the zone-boundary point k = (0.5, 0.5, 0) (one valley, 0.18 eV lower). Here k is in the reciprocal axes of the conventional cell. Valleys with a barrier of under 15 meV between them count as one. Where two bands cross, the interpolation can make the crossing look like a valley.", "The sums count the calculated bands' states within 1.2 eV of the band edges, with BoltzTraP2's limit on the Fermi function's argument (fd._FD_XMAX) set to 60. For the second set, our script finds the mean squared velocity at each energy in bins of 0.005 meV, on up to eight randomly shifted k-meshes.", "BoltzTraP2 interpolated the bands from 271 k-points that symmetry leaves distinct, and misses further points near the edges by about 1 meV. The crystal's lattice planes lie up to 9.2 Å apart, so each k-point near a band edge was put on a line of 12 across the zone, at right angles to those planes. As a check, the sums were repeated with lines of half as many, and with a Fourier series that is smoother from one line to the next, each time with other random shifts. That changes the given tables of Seebeck coefficients and conductivities by 5% or less, with a coefficient's size taken as at least 86 μV/K and at most 500.", "The undoped values hang on the gap, and the coefficient above all on the assumption that electrons and holes have the same relaxation time. At 600 and 900 K they hold only for a perfect crystal, since a real one's defects can outnumber so few carriers. At 300 K so few carriers cross the gap that they aren't given.", "The values without an axis are for grains of all orientations side by side. It can conduct under 5% as well along c as it does at best, so the coefficient there is of little use, and a few carriers of the other sign can set it.", "The highest power factor is sought among the dopings of 10¹⁷ to 10²¹ per cm³ that give the coefficient the carriers' own sign, and leave the Fermi level within 0.5 eV of the gap. At 900 K it is still rising at one of those limits. At 300 K its coefficient is under 100 μV/K in size, so the carriers' own conduction of heat would leave a poor thermoelectric."]}, "run_times": {"this_property": ["r²SCAN+SOC single point with band energies, 3 runs (9 atoms, 64 k-points): from 8 s (bands at 68 k-points) to 11 s (bands at 40 k-points) on 16 vCPUs, summing to 29 s.", "r²SCAN+SOC single point with band energies (9 atoms, 64 k-points, bands at 3 k-points): 20 s on 4 vCPUs (Intel Xeon).", "r²SCAN+SOC single point with band energies (9 atoms, 64 k-points, bands at 160 k-points): 54 s on 4 vCPUs (Intel Xeon).", "BoltzTraP2, band interpolation and Boltzmann transport, 3 runs (9 atoms, 5 bands): from 22 s to 31 s (both of those: 271 irreducible k-points) on 4 vCPUs (AMD EPYC), summing to 79 s.", "BoltzTraP2, band interpolation and search for valleys (9 atoms, 5 bands, 117 irreducible k-points): 7 s on 4 vCPUs (AMD EPYC).", "Together these used 18 vCPU-minutes."]}}